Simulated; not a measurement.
{"formula": "CdAu2F8", "space_group": "P4/mcc", "property": "Bader charges", "method": {"name": "r²SCAN, with Bader's analysis of the density", "program": "our DFT code", "known_error": "In our tests on over 100 crystals, our DFT code's and VASP's mean charges of an element differed by 0.01 e in the median, and by about 0.3 e at most, in perchlorates, where our DFT code's match a calculation with all the electrons."}, "notes": ["A Bader charge is not an oxidation state: in a salt it's usually smaller, and in an alloy it also counts how the atoms share the space.", "Our own script averages the atoms' charges, and gives any maximum of the density on a bond between two like atoms of a non-metal or metalloid to those atoms.", "The values leave out spin–orbit coupling.", "The remaining notes are on the crystal's structure and ground state.", "In our tests on compounds of Rh, Ir, Pd, Pt or Au with oxygen or a halogen, the gap in r²SCAN was typically 30 to 50% narrower than HSE06's, which may itself be too wide.", "With spin–orbit coupling a gap in r²SCAN is usually too narrow, so it needn't be nearer the real one than the gap without."], "caution": "The crystal's structure or ground state is in some doubt; see the notes after the results.", "values": {"mean_charges_e": {"Cd": 1.59, "Au": 1.57, "F": -0.59}, "mean_basin_volumes_Å3": {"Cd": 13.3, "Au": 17.5, "F": 14.1}}, "structure": {"cell": {"a": 5.755, "c": 10.317}, "sites": [["Cd", "2a", 0, 0, 0.25], ["Au", "4e", 0, 0.5, 0], ["F", "16n", 0.1468, 0.3073, 0.1302]], "relaxed_in": "r²SCAN", "starting_structure": "a measured one from the Crystallography Open Database"}, "ground_state": {"method": "r²SCAN", "program": "our DFT code", "energy_above_hull_meV_per_atom": 0, "magnetic_order": "none"}, "notes_on_the_results": {"notes": ["The basins leave out 6% of the cell, where the density is under 0.001 electrons per bohr³.", "The remaining notes are on the crystal's structure and ground state.", "Learned potentials relaxed some other structures of this formula and put them higher, and DFT didn't calculate them, so one may still be lower."]}, "run_times": {"this_property": ["Our DFT code, r²SCAN single point with Bader charges (22 atoms, 128 k-points): 26 s on 4 vCPUs (AMD EPYC)."]}}